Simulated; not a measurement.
{"formula": "Ti6Ni5Rh", "space_group": "C2/m", "property": "plasma frequency and Fermi velocity", "method": {"name": "r²SCAN", "program": "The DFT code and BoltzTraP2 26.3.1", "known_error": "In our tests on 28 metals, its plasma frequencies missed the measured ones by 13% in the median and were mostly too high, most of all in the magnets Fe and FeSn, at 1.7 and 2.6 times the measured."}, "notes": ["BoltzTraP2 interpolated the bands from 2714 irreducible k-points. The sums over the Fermi surface are at 300 K, without spin–orbit coupling. The plasma frequency is Drude's, unscreened. All electrons are taken to have one mean free path λ, which isn't calculated. Correlations that make electrons heavier are left out.", "These are the figures of the magnetic order that is given, and can change much with that order."], "caution": "The crystal's structure or ground state is in some doubt; see the notes after the results.", "values": {"plasma_frequency_eV": 2.84, "rms_fermi_velocity_1e5_m_per_s": 2.06, "resistivity_times_mean_free_path_1e-16_ohm_m2": 13.8, "lowest_plasma_frequency_eV": 2.16, "highest_plasma_frequency_eV": 3.56, "resistivity_times_mean_free_path_along_best_axis_1e-16_ohm_m2": 9.2, "resistivity_times_mean_free_path_along_worst_axis_1e-16_ohm_m2": 22.7, "spin_polarisation_of_current_percent": 15}, "structure": {"cell": {"a": 13.391, "b": 5.649, "c": 4.518, "beta": 107.99}, "sites": [["Ti", "4g", 0, 0.2465, 0], ["Ti", "8j", 0.1729, 0.2486, 0.712], ["Ni", "2c", 0, 0, 0.5], ["Ni", "4i", 0.1608, 0, 0.2432], ["Ni", "4i", 0.3353, 0, 0.7585], ["Rh", "2d", 0, 0.5, 0.5]], "relaxed_in": "r²SCAN", "starting_structure": "a calculated one from the Alexandria database"}, "ground_state": {"method": "r²SCAN", "program": "dft", "energy_above_hull_meV_per_atom": 46, "magnetic_order": "ferromagnetic", "kind_of_order_is_decided_in_this_method": false}, "notes_on_the_results": {"notes": ["The plasma frequency is 3.56 eV along b, 2.62 at 31° from the normal to the ab plane and 2.16 at 15° from [10−1], with a root mean square of 2.84.", "The resistivity times λ is 9.20 × 10⁻¹⁶ Ω m² along b, 15.6 at 32° from the normal to the ab plane and 22.7 at 16° from [10−1], with a harmonic mean of 13.8.", "The mean plasma frequency is 2.15 eV for the majority spin and 1.86 eV for the minority spin, which add in squares. In these sums the two spins have 0.66 and 0.33 states per eV and atom, with root-mean-square velocities of 1.91 and 2.33 × 10⁵ m/s. With one relaxation time, the current's spin polarisation is 15%, in favour of the majority spin.", "The remaining notes are on the crystal's structure and ground state.", "The magnetic order is undecided, since the lowest states are too close to rank with confidence. DFT often gives a metal weak moments that the real one lacks, so this one's may not be real."]}, "run_times": {"this_property": ["r²SCAN single point with band energies, 15 runs (12 atoms, 576 k-points, spin-polarised): from 39 s (bands at 137 k-points) to 71 s (bands at 320 k-points) on 16 vCPUs (AMD EPYC), summing to 14 min.", "BoltzTraP2, band interpolation and Boltzmann transport, 4 runs (12 atoms): from 8 s (21 bands, 137 irreducible k-points) to 39 s (21 bands, 2,714 irreducible k-points) on 4 vCPUs (AMD EPYC), summing to 66 s.", "Together these used 3.7 vCPU-hours."]}}